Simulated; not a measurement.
{"formula": "Ba2Zn3In4Ge", "space_group": "P-4m2", "property": "relaxed structure and formation energy", "method": {"name": "r²SCAN", "program": "dft", "known_error": "On alloys and other crystals with few anions or none in our tests, it missed measured formation enthalpies by 0.05 eV per atom and volumes by 1.5% on average. Its competing phases and elements may have used any of our builds. Put on one zero, their energies agreed within 0.13 meV per atom in nine of ten, but about one magnetic run in fifty ended in another state."}, "notes": ["A learned potential took the relaxation's first steps, and DFT finished it. No distortion of lower symmetry was looked for, except any that an order of spins or orbitals brings, so the crystal may be unstable against one.", "The hull is built from a list of measured and predicted phases of these elements, in the same method. Most of those were relaxed by a learned potential and then loosely by DFT, which in a few left the potential's cell as it was.", "The states at the Fermi level are averaged over about 0.1 eV.", "A label such as Zn1 counts that element's sites, in the structure's order.", "Our list of phases has no other structure of this formula, so none was compared."], "structure": {"cell": {"a": 4.736, "c": 11.484}, "sites": [["Ba", "2g", 0, 0.5, 0.2422], ["Zn", "1a", 0, 0, 0], ["Zn", "2g", 0, 0.5, 0.6342], ["In", "1c", 0.5, 0.5, 0.5], ["In", "1d", 0, 0, 0.5], ["In", "2g", 0, 0.5, 0.8705], ["Ge", "1b", 0.5, 0.5, 0]], "relaxed_in": "r²SCAN", "before_relaxation": {"source": "a calculated one from the Alexandria database", "space_group": "P-4m2", "cell": {"a": 4.812, "c": 11.511}, "sites": [["Ba", "2g", 0, 0.5, 0.2429], ["Zn", "1a", 0, 0, 0], ["Zn", "2g", 0, 0.5, 0.6337], ["In", "1c", 0.5, 0.5, 0.5], ["In", "1d", 0, 0, 0.5], ["In", "2g", 0, 0.5, 0.8707], ["Ge", "1b", 0.5, 0.5, 0]]}}, "values": {"formation_energy_eV_per_atom": -0.408, "energy_above_hull_meV_per_atom": 54, "cohesive_energy_eV_per_atom": 2.6, "band_gap_eV": 0.0, "states_at_fermi_level_per_eV_per_atom": 0.33, "unenhanced_sommerfeld_coefficient_mJ_per_K2_per_mol_of_atoms": 0.78, "density_g_per_cm3": 6.46, "volume_Å3_per_atom": 25.76, "magnetic_order": "none", "dimensions_of_bonding": 3, "is_polar": false, "nearest_neighbours_Å": {"Zn–In": 2.71, "In–Ge": 2.8, "Ba–In": 3.59}, "neighbours": {"Ba": "8 In (4 at 3.59 and 4 at 3.79 Å), 6 Zn (4 at 3.64 and 2 at 3.65 Å) and 2 Ge at 3.65 Å", "Zn1": "4 In at 2.80 Å, 4 Ge at 3.35 Å and 4 Ba at 3.65 Å", "Zn2": "5 In (1 at 2.71 and 4 at 2.83 Å) and 4 Ba at 3.64 Å", "In1 and In2": "4 Zn at 2.83 Å, 4 In at 3.35 Å and 4 Ba at 3.79 Å [distorted cuboctahedron]", "In3": "3 Zn (1 at 2.71 and 2 at 2.80 Å), 2 Ge at 2.80 Å and 4 Ba at 3.59 Å", "Ge": "4 In at 2.80 Å, 4 Zn at 3.35 Å and 4 Ba at 3.65 Å"}, "lowest_mixture_of_other_formulas": [{"formula": "BaZnIn3", "space_group": "I4mm", "share_of_atoms": 0.667, "formation_energy_eV_per_atom": -0.479, "structure_is_from": "the Materials Project"}, {"formula": "BaZn2Ge2", "space_group": "I4/mmm", "share_of_atoms": 0.15, "formation_energy_eV_per_atom": -0.446, "structure_is_from": "the Materials Project"}, {"formula": "BaZn13", "space_group": "Fm-3c", "share_of_atoms": 0.093, "formation_energy_eV_per_atom": -0.216, "structure_is_from": "the Materials Project"}, {"formula": "Ba3Zn2Ge4", "space_group": "C2/m", "share_of_atoms": 0.09, "formation_energy_eV_per_atom": -0.62, "structure_is_from": "Alexandria"}], "energy_above_that_mixture_meV_per_atom": 54}, "notes_on_the_results": {"notes": ["The formation energy is relative to bcc Ba, hcp Zn, tetragonal In and diamond Ge.", "No lower state came from starting with parallel spins."]}, "run_times": {"relaxation_and_ground_state": ["The learned potential PET-MAD, first guess at the structure, which DFT may not use (10 atoms): 11 s on 4 vCPUs (Intel Xeon).", "r²SCAN single point, 5 runs (10 atoms): from 11 s (128 k-points, light settings) to 30 s (384 k-points) on 4 vCPUs (AMD EPYC), summing to 1.7 min.", "r²SCAN relaxation (10 atoms, 144 k-points, 5 steps): 28 s on 4 vCPUs (AMD EPYC).", "r²SCAN relaxation (10 atoms, 384 k-points, 4 steps): 14 s on 16 vCPUs (AMD EPYC).", "r²SCAN single point with band energies (10 atoms, 196 k-points, bands at 101 k-points): 16 s on 16 vCPUs (AMD EPYC).", "Together these used 17 vCPU-minutes."]}}